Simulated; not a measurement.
{"formula": "AlPS4", "space_group": "P-42c", "property": "point defect", "of": {"defect": "S on Al's site"}, "method": {"name": "HSE06 supercell at one k-point, with the atoms held where r²SCAN+rVV10 left them after a search in PBEsol, and corrected for its size", "program": "VASP 6.6.1, with our DFT code for the band gap and the permittivities, and pydefect 0.10.1 for the correction", "known_error": "This sort of defect wasn't checked systematically, but donors' levels deeper than 0.1 eV were 0.3 eV from measured ones on average, and anion vacancies' 0.5 eV; it binds localised holes less deeply than our study in r²SCAN, by up to 2 eV in the widest gaps."}, "notes": ["Charges from +3 to −1 were calculated, in a supercell of 48 atoms whose images lie 11.4 Å apart. There, at one mean-value k-point, away from Γ, VASP relaxed 14 defect structures with PBEsol, and then, with r²SCAN+rVV10, the best at each charge that the defect held. A relaxation stops, often at its first step in the second functional, once it is predicted to gain under 4 meV more in the first or 8 meV in the second, and that gain is counted. One that runs out of steps may have up to 50 meV left. The size correction (after Kumagai and Oba) uses a static permittivity of 4.8 to 5.8 by axis.", "Only the nearest neighbours are listed, so longer bonds may be left out.", "The remaining notes are on the crystal's structure and ground state.", "The gap in r²SCAN+rVV10 is typically 20 to 30% too narrow, by our tests."], "caution": "Some of these results are doubtful; see the notes after them.", "values": {"host_band_gap_eV": 3.73, "stable_charges": [1, 0, -1], "transition_levels": [{"charges": "+1/0", "above_valence_band_eV": 0.82, "below_conduction_band_eV": 2.9}, {"charges": "0/-1", "above_valence_band_eV": 1.2, "below_conduction_band_eV": 2.52}]}, "structure": {"cell": {"a": 5.678, "c": 8.967}, "sites": [["Al", "2a", 0, 0, 0.25], ["P", "2b", 0.5, 0, 0.25], ["S", "8n", 0.2042, 0.2764, 0.6235]], "relaxed_in": "r²SCAN+rVV10", "starting_structure": "a calculated one from the Materials Project"}, "ground_state": {"method": "r²SCAN+rVV10", "program": "our DFT code", "energy_above_hull_meV_per_atom": 0, "magnetic_order": "none"}, "notes_on_the_results": {"notes": ["VASP then ran HSE06 on four of the defect's structures and on the perfect cell, with the atoms held. Those are the states that were stable in r²SCAN or might become so, and the hybrid hasn't tested any other charge. The valence-band top is the perfect cell's highest level, moved by r²SCAN's step from its k-point to the true top, and the gap of 3.7 eV is HSE06's by our DFT code.", "As the Fermi level rises through the gap, the defect's charge goes from +1 to 0, then −1. (+1/0) lies 0.82 eV above the valence-band top and 2.90 eV below the conduction-band bottom. (0/−1) lies 1.20 eV above the valence-band top and 2.52 eV below the conduction-band bottom.", "Counting from the valence-band top, the study from r²SCAN+rVV10's energies, in the same gap, has (+1/0) unsettled at 0.52 eV; (0/−1) at 1.51 eV. That study's energy at a charge of 0 isn't plain r²SCAN's, whose self-interaction tends to spread a carrier. The trapped hole's energy is taken from its orbital, as calculated in the same structure without that carrier.", "At a charge of +1, it has 4 S at 2.11 to 2.41 Å, where Al had 4 S at 2.26 Å, and lies 0.8 Å off the site, and 2 S atoms have moved 0.7 to 0.8 Å towards the defect's site. At a charge of 0, with one unpaired electron and 71% of the atoms' spin on two S, it has 2 S at 2.07 Å, where Al had 4 S at 2.26 Å (of which 2 S are now 2.72 to 2.88 Å away), and lies 0.6 Å off the site. At a charge of −1, it has 2 S at 2.01 to 2.15 Å, where Al had 4 S at 2.26 Å (of which 2 S are now 2.92 to 3.39 Å away), and lies 1.2 Å off the site, and 2 S atoms have moved 0.8 to 0.9 Å off their sites.", "With self-interaction taken out, the study in r²SCAN traps a hole 1.51 eV from the valence-band top, at a charge of 0. Methods can differ by half an eV or more on such a carrier, even on one structure.", "HSE06 often makes so wide a gap too narrow, by a few tenths of an eV or, in the widest, by over 2 eV, so levels may lie further from one edge or both than is given, and one just inside the true gap may be missed."]}, "run_times": {"this_property": ["Our DFT code, r²SCAN single point, 2 runs (12 atoms): 7 s (36 k-points) and 13 s (150 k-points) on 4 vCPUs (AMD EPYC).", "Our DFT code, r²SCAN single point with band energies, 4 runs (12 atoms): from 8 s (64 k-points, bands at 4 k-points) to 15 s (36 k-points, bands at 44 k-points) on 4 vCPUs (AMD EPYC), summing to 43 s.", "Our DFT code, HSE06 single point with band energies (12 atoms, 32 k-points, bands at 2 k-points): 41 s on 16 vCPUs (AMD EPYC).", "Our DFT code, r²SCAN DFPT Γ-point phonons, permittivity and Born charges with their ground state (12 atoms, 36 k-points, further k-points of its own for the field's response): 16 s on 16 vCPUs (AMD EPYC).", "pydefect, finite-size charge corrections, 24 runs: 2 to 4 s each on 4 vCPUs, summing to 79 s.", "Its runs, timed or not, include those on the perfect crystal, and the semilocal search for the defect's structures."]}}